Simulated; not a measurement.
{"formula": "LaY5In3", "space_group": "P6_3/mcm", "property": "magnetic ordering temperature, exchange couplings and magnons", "method": {"name": "r²SCAN linear response, with a classical Monte Carlo", "program": "The DFT code and UppASD 6.0.2"}, "notes": ["The spins are turned slightly, with all the electrons free to relax, and the energy is mapped on E = −Σ J e·e over pairs of unit vectors, so a positive J favours parallel spins.", "The response is on a k-mesh of 216 points, with 192 empty bands and a smearing of 0.1 eV.", "The Curie–Weiss temperature is much rougher than an ordering temperature, and can have the wrong sign where couplings compete.", "A coupling's neighbours are the number of such pairs that an atom of its first site has, on average.", "An element's sites are numbered as they come in the structure.", "The remaining notes are on the crystal's structure and ground state.", "r²SCAN can give a metal moments that are too large, or that the real one lacks, and can choose the wrong order."], "caution": "Some of these results are doubtful; see the notes after them.", "values": {"curie_temperature_K": 86, "mean_field_temperature_K": 277, "curie_weiss_temperature_K": 277, "model_keeps_the_order": true, "magnon_bandwidth_meV": 155, "mean_spins_with_what_they_induce_μB": {"La": 2.6}, "chief_couplings": [{"pair": "La–La", "distance_Å": 3.41, "neighbours": 2, "J_meV": 44.5}, {"pair": "La–La", "distance_Å": 6.82, "neighbours": 2, "J_meV": -16.1}, {"pair": "La–La", "distance_Å": 9.41, "neighbours": 6, "J_meV": 1.9}, {"pair": "La–La", "distance_Å": 10.23, "neighbours": 2, "J_meV": 5.0}]}, "structure": {"cell": {"a": 9.406, "c": 6.822}, "sites": [["La", "2b", 0, 0, 0], ["Y", "4d", "1/3", "2/3", 0], ["Y", "6g", 0.3278, 0, 0.25], ["In", "6g", 0.6564, 0, 0.25]], "relaxed_in": "r²SCAN", "starting_structure": "a calculated one from the Alexandria database"}, "ground_state": {"method": "r²SCAN", "program": "dft", "energy_above_hull_meV_per_atom": 10, "magnetic_order": "ferromagnetic"}, "notes_on_the_results": {"notes": ["No d or f shell in it has a moment of over 0.25 μB, so the model takes the atoms with the largest moments for its spins. Such moments needn't act as rigid spins, so its temperatures may be far off.", "In this calculation it is a metal. The moments on Y1 (0.25 μB) and Y2 (0.18 μB) count as induced, and not as spins.", "All of one atom's couplings add up to: La +71.7 meV. The model fades them out between 7 and 14 Å, and each sum is of the faded ones, though the chief couplings are given whole.", "In the model this order is stable against every small turn, so no spiral, canting or other order lies lower.", "The order's stiffness depends on distant couplings, which fade out of the model between 7 and 14 Å, so the Monte Carlo's figure is rough. Couplings that oppose this order cancel 31% of those that favour it. The Monte Carlo's figure is sensitive to errors in that share.", "The magnons are from linear spin-wave theory without anisotropy, and the stiffness D of ħω = Dq² is 106 meV Å², the geometric mean of three principal values that run from 47 to 160. That is an exchange stiffness A of 0.42 pJ/m. But the long waves depend too much on distant couplings for that to be given as a value. The higher magnons would be broadened by the electrons' spin flips."]}, "run_times": {"this_property": ["r²SCAN single point (18 atoms, 36 k-points, spin-polarised, light settings): 28 s on 4 vCPUs (AMD EPYC).", "r²SCAN single point with exchange couplings (18 atoms, 216 k-points, spin-polarised): 20 min on 16 vCPUs (AMD EPYC).", "UppASD, classical Heisenberg Monte Carlo temperature scan with the model's ground state and spin waves (2 spins and 50 couplings per cell, supercells of some thousands of spins): 23 s on 16 vCPUs (AMD EPYC).", "Together these used 5.4 vCPU-hours."]}}